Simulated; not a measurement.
{"formula": "BaCaLa2Co", "space_group": "P4/mmm", "property": "plasma frequency and Fermi velocity", "method": {"name": "r²SCAN", "program": "The DFT code and BoltzTraP2 26.3.1", "known_error": "In our tests on 28 metals, its plasma frequencies missed the measured ones by 13% in the median and were mostly too high, most of all in the magnets Fe and FeSn, at 1.7 and 2.6 times the measured."}, "notes": ["BoltzTraP2 interpolated the bands from 6732 irreducible k-points. The sums over the Fermi surface are at 300 K, without spin–orbit coupling. The plasma frequency is Drude's, unscreened. All electrons are taken to have one mean free path λ, which isn't calculated. Correlations that make electrons heavier are left out.", "These are the figures of the magnetic order that is given, and can change much with that order.", "The remaining notes are on the crystal's structure and ground state.", "r²SCAN puts the magnetic metals Cr, Fe and Co too low in energy beside many of their compounds, so one that has been made can seem unstable, most of all where that element is among its competing phases."], "caution": "The crystal's structure or ground state is in some doubt; see the notes after the results.", "structure": {"cell": {"a": 5.521, "c": 6.019}, "sites": [["Ba", "1a", 0, 0, 0], ["Ca", "1c", 0.5, 0.5, 0], ["La", "2e", 0, 0.5, 0.5], ["Co", "1d", 0.5, 0.5, 0.5]], "relaxed_in": "r²SCAN", "starting_structure": "a calculated one from the Alexandria database"}, "values": {"plasma_frequency_eV": 2.0, "rms_fermi_velocity_1e5_m_per_s": 2.45, "resistivity_times_mean_free_path_1e-16_ohm_m2": 32.5, "lowest_plasma_frequency_eV": 1.87, "highest_plasma_frequency_eV": 2.23, "resistivity_times_mean_free_path_along_best_axis_1e-16_ohm_m2": 27.1, "resistivity_times_mean_free_path_along_worst_axis_1e-16_ohm_m2": 36.0}, "ground_state": {"method": "r²SCAN", "program": "dft", "energy_above_hull_meV_per_atom": 110, "magnetic_order": "antiferromagnetic", "kind_of_order_is_decided_in_this_method": false}, "notes_on_the_results": {"notes": ["The plasma frequency is 1.87 eV in the ab plane and 2.23 along c, with a root mean square of 2.00. On their own k-mesh, these sums have 0.94 states per eV and atom at the Fermi level.", "The resistivity times λ is 36.0 × 10⁻¹⁶ Ω m² in the ab plane and 27.1 along c, with a harmonic mean of 32.5.", "The remaining notes are on the crystal's structure and ground state.", "The magnetic order is undecided, since the lowest states are too close to rank with confidence. Only some starts reach its moments, and DFT often gives such a metal moments that the real one lacks, so this one's may not be real."]}, "run_times": {"this_property": ["r²SCAN single point with band energies, 25 runs (10 atoms, 250 k-points, spin-polarised): from 24 s (bands at 30 k-points) to 90 s (bands at 748 k-points) on 16 vCPUs (AMD EPYC), summing to 27 min.", "BoltzTraP2, band interpolation and Boltzmann transport, 6 runs (10 atoms): from 3 s (16 bands, 30 irreducible k-points) to 71 s (20 bands, 2,535 irreducible k-points) on 4 vCPUs (AMD EPYC), summing to 1.7 min.", "BoltzTraP2, band interpolation and Boltzmann transport (10 atoms, 20 bands, 6,732 irreducible k-points): 5.0 min on 32 vCPUs (AMD EPYC).", "Together these used 9.9 vCPU-hours."]}}